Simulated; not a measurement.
{"formula": "NbSb3(PO4)6", "space_group": "R3", "property": "orbital make-up of the electronic states", "method": {"name": "r²SCAN, with Löwdin's projections of the states", "program": "our DFT code", "known_error": "In our tests on 61 crystals, our DFT code and VASP agreed within 0.05 eV on a centre and 1 point on a share nine times in ten, but another choice of orbitals often changes a share by 10 to 60% of itself, and typically moves a centre by 0.1 eV, or by 0.3 for an early metal's d and 0.7 for a metal's p."}, "notes": ["Our DFT code projects the states on free atoms' orbitals, made orthogonal by Löwdin's method, and our own script averages over energy, so counts and shares are approximate.", "A shell's centre is the mean energy of the middle 80% of its filled states, over all its element's atoms, and its marks are the means around their 10% and 90% points. Its count includes its share of the bonds, so a formally empty shell has one too.", "Energies are from the valence-band top, and states are counted down to −12 eV, or −17 for Sb 5s. A shell may have gaps between its marks, so its centre is a mean and needn't be a level. Weight in a distant band can pull a mark far out, and the centre too.", "The shares of the highest filled and the lowest empty state are means over any states that are degenerate with them. Those within 0.3 eV can differ, since a flatter band nearby can outweigh that state.", "The rest of the states lies in shells that aren't named, such as most elements' outer s, or in no orbital, as between the atoms. Most metals' empty p shells aren't projected on, so their neighbours' counts and shares take in part of that weight.", "These states are calculated without spin–orbit coupling, which would split Sb 5p.", "The remaining notes are on the crystal's structure and ground state.", "The gap in r²SCAN is typically 20 to 30% too narrow, by our tests."], "caution": "Some of these results are doubtful; see the notes after them.", "values": {"filled_shells": {"Nb 4d": {"electrons_per_atom": 2.5, "centre_eV": -6.1, "lower_mark_eV": -9.6, "upper_mark_eV": -3.2}, "Sb 5s": {"electrons_per_atom": 1.0, "centre_eV": -8.19, "lower_mark_eV": -12.7, "upper_mark_eV": -0.1}, "Sb 5p": {"electrons_per_atom": 1.1, "centre_eV": -7.57, "lower_mark_eV": -10.4, "upper_mark_eV": -3.7}, "P 3p": {"electrons_per_atom": 1.0, "centre_eV": -6.67, "lower_mark_eV": -8.9, "upper_mark_eV": -3.7}, "O 2p": {"electrons_per_atom": 4.9, "centre_eV": -4.39, "lower_mark_eV": -8.4, "upper_mark_eV": -2.1}}, "shares_within_0.3_eV_of_the_valence_band_top_percent": {"O 2p": 50, "Sb 5s": 34, "P 3p": 3, "Sb 5p": 2, "Nb 4d": 2, "the rest": 9}, "shares_within_0.3_eV_of_the_conduction_band_bottom_percent": {"Sb 5s": 33, "O 2p": 23, "Nb 4d": 16, "P 3p": 7, "Sb 5p": 1, "the rest": 21}, "shares_of_the_highest_filled_state_percent": {"O 2p": 52, "Sb 5s": 34, "P 3p": 3, "Sb 5p": 2, "the rest": 9}, "shares_of_the_lowest_empty_state_percent": {"Sb 5s": 39, "O 2p": 22, "Nb 4d": 8, "P 3p": 7, "the rest": 25}}, "structure": {"cell": {"a": 8.567, "c": 22.251}, "sites": [["Nb", "3a", 0, 0, -0.0034], ["Sb", "3a", 0, 0, 0.2117], ["Sb", "3a", 0, 0, 0.4958], ["Sb", "3a", 0, 0, 0.7151], ["P", "9b", -0.0296, 0.2532, 0.1082], ["P", "9b", 0.0528, 0.6769, 0.2747], ["O", "9b", -0.0568, 0.145, 0.0501], ["O", "9b", 0.0824, 0.8686, 0.2633], ["O", "9b", 0.0029, 0.1783, 0.7707], ["O", "9b", 0.0657, 0.8452, 0.5583], ["O", "9b", 0.2131, 0.4462, 0.8292], ["O", "9b", 0.1583, 0.7006, 0.3339], ["O", "9b", 0.1204, 0.6361, 0.6188], ["O", "9b", 0.1628, 0.3944, 0.1154]], "relaxed_in": "r²SCAN", "starting_structure": "a calculated one from the Materials Project"}, "ground_state": {"method": "r²SCAN", "program": "our DFT code", "energy_above_hull_meV_per_atom": 2, "magnetic_order": "none"}, "notes_on_the_results": {"notes": ["What a shell has below the lowest energy that is counted, as in the 2s bands of N, O and F, is left out, so its count can be short. That limit may run through a band here, so the marks and centres of Sb 5p may depend on it.", "The remaining notes are on the crystal's structure and ground state.", "The crystal's relaxation moved far from the starting structure."]}, "run_times": {"this_property": ["Our DFT code, r²SCAN single point with density of states (34 atoms, 4×4×4 k-mesh, 8×8×8 k-mesh for the density of states): 97 s on 16 vCPUs (AMD EPYC)."]}}